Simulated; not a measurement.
{"formula": "PrSbTe", "space_group": "P4/nmm", "property": "Mössbauer parameters", "of": {"nucleus": "121Sb"}, "method": {"name": "r²SCAN+rVV10", "program": "our DFT code", "known_error": "These runs use's own PAW data, which differ from the ground state's."}, "notes": ["The parameters are for atoms at rest. Velocities are for the γ ray of 37.13 keV. The coupling is eQVzz, for the ground level's tabulated quadrupole moment Q of −543 mb (Stone, IAEA, INDC(NDS)-0833, 2021).", "Spin–orbit coupling is left out, which can move the gradients at and beside Sb and Te. In our tests it moved some heavy elements' by next to nothing, and Bi's in Bi₂Se₃ by over half.", "The remaining notes are on the crystal's structure and ground state.", "Pr is calculated as trivalent, with its 4f electrons held in the core, so their moment and levels are left out. Its PAW file is pslibrary's, regenerated with an added f projector that was set by agreement with VASP.", "The ground state's values with spin–orbit coupling are our DFT code's without it, plus the changes that VASP finds in r²SCAN, since our DFT code can't add it with our PAW files that hold 4f electrons in the core."], "structure": {"origin_choice": 2, "cell": {"a": 4.341, "c": 9.627}, "sites": [["Pr", "2c", 0.25, 0.25, 0.2758], ["Sb", "2a", 0.75, 0.25, 0], ["Te", "2c", 0.25, 0.25, 0.6233]], "relaxed_in": "r²SCAN+rVV10", "starting_structure": "a calculated one from the Materials Project"}, "values": {"sites": {"Sb": {"isomer_shift_mm_per_s": -1.18, "quadrupole_coupling_mm_per_s": 20.22, "Vzz_1e21_V_per_m2": -46.1, "asymmetry": 0, "Vzz_axis": "along c"}}}, "ground_state": {"method": "r²SCAN+rVV10", "program": "our DFT code", "energy_above_hull_meV_per_atom": 0, "magnetic_order_without_4f_moments": "none"}, "notes_on_the_results": {"notes": ["By Löwdin's projections in our DFT code, Sb's valence shell holds 1.68 s and 3.41 p electrons, of which the p orbital along the axis of Vzz holds 1.43 electrons, and the two across it 0.99 each on average. These counts move charge from anions to cations, so they compare only between sites with like neighbours, and to about 0.03 electron. In our tests such counts followed large changes of a gradient, but not always those of about 10%. In a few test crystals an s electron was worth about −19 mm/s of shift, and a p electron +1.", "The isomer shift is against InSb, from the density at the nucleus by a straight line that is fitted to the measured shifts of 16 sites. How well it ranks similar crystals hasn't been tested. Any hyperfine field from the 4f moments of Pr is left out."]}, "run_times": {"this_property": ["Our DFT code, r²SCAN+rVV10 single point with electric field gradients (6 atoms, 2,250 k-points): 92 s on 4 vCPUs (Intel Xeon).", "Our DFT code, r²SCAN+rVV10 single point with electric field gradients on a coarser k-mesh as a check (6 atoms, 1,024 k-points): 33 s on 4 vCPUs (Intel Xeon).", "Our DFT code, r²SCAN+rVV10 single point (6 atoms, 216 k-points): 7 s on 4 vCPUs (AMD EPYC).", "Together these used 8.8 vCPU-minutes."]}}